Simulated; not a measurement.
{"material": "amorphous Ga₅₀Sn₅₀ oxide", "family": "amorphous oxide semiconductors", "design": {"base": "Ga", "second": "Sn", "second_percent": 50, "third": null, "third_percent": 0, "fourth": null, "fourth_percent": 0}, "nominal_atomic_percent": {"Ga": 18.18, "O": 63.64, "Sn": 18.18}, "method": "One cell of this glass, which learned potentials quenched from the melt and DFT then relaxed. One cell's values scatter about the glass's. Springs kept the hot anions from pairing. So fast a quench leaves more disorder than a real glass has, and the composition may really crystallise or unmix. VASP then calculated the cells in r²SCAN+rVV10 at one k-point, without spin. A cell counts as relaxed if no force is over 0.15 eV/Å. A learned potential proposes how the ions follow a strain or a field, and directions in which it slides are pinned. That can leave one cell's modulus a fifth too high. The moduli are Voigt's averages, an upper bound. Neighbours are counted within 1.32 times the cation's usual distance to its three nearest anions, and their means are over the cations. The mean bond length averages each kind of bond's median. The formation energy is from the elements' crystals and molecules, whose runs had their own cutoff and k-meshes, with no correction. The electrons' responses are plain r²SCAN's. ε∞ is from our DFT code, by perturbation theory on a 3×3×3 mesh, with the cells as VASP had relaxed them. The ions' part of κ is VASP's, with Born charges from a finite field at one k-point. The spectrum is VASP's, of independent electrons on a 3×3×3 mesh, with the empty bands raised by HSE06's shift. Tauc's line is fitted where α is 30,000 to 200,000 per cm, and no gap is given where it ends well below the cells' lowest transitions. The index is at 633 nm, from our DFT code's ε∞, with that spectrum's dispersion.", "check_against_measurements": {"summary": "Against measurements on dense films and bulk glasses of oxides and oxynitrides, this method's mean error, and its root-mean-square error in a change, were: density 1% low and 5% (45 cases); Young's modulus 18% low and 21% (29 cases); index 1% high and 3% (34 cases); dielectric constant κ 3% low and 37% (76 cases); Tauc gap 13% low and 23% (31 cases, and 1 with no value). Over amorphous materials of all sorts, they were 1% high and 2% for 50 bond lengths, and 1% high and 13% for 53 coordination numbers. No formation energy or thermal conductivity was compared. Those cases had ε∞ from VASP's finite field at one k-point, so the index and κ with our DFT code's ε∞ haven't been compared with measurements.", "properties": {"density": {"bar": "met", "least_change_taken_as_resolved": "12%"}, "Young's modulus": {"bar": "missed, with an error in a change of 21% (23% among films), against a bar of 11% and 64% for predicting no change", "least_change_taken_as_resolved": "26%"}, "refractive index": {"bar": "missed, with an error in a change of 4.1% among films, against a bar of 3.5% and 19% for predicting no change", "least_change_taken_as_resolved": "7%"}, "dielectric constant κ": {"bar": "missed, with an error in a change of 37% (45% among films), against a bar of 15% and 90% for predicting no change", "least_change_taken_as_resolved": "57%"}, "mean bond length": {"bar": "missed, with an error in a change of 2.7% among films, against a bar of 2% and 22% for predicting no change", "least_change_taken_as_resolved": "4%"}, "mean coordination number": {"bar": "missed, with an error in a change of 13% (15% among films), against a bar of 10% and 69% for predicting no change", "least_change_taken_as_resolved": "17%"}}}, "atoms_in_the_cell": {"Ga": 18, "O": 63, "Sn": 18}, "density_g_per_cm3": 6.097, "youngs_modulus_gpa": 126.82, "mean_coordination": 5.167, "mean_bond_length_angstrom": 1.99, "formation_energy_ev_per_atom": -1.866, "static_dielectric_constant": 13.42, "refractive_index": 2.057, "tauc_gap_ev": 2.448, "bulk_modulus_gpa": 116.853, "shear_modulus_gpa": 48.07, "electronic_dielectric_constant": 4.052, "hse06_gap_between_levels_at_gamma_ev": 2.214, "failures": [], "structure_from_the_learned_potential": {"cubic_cell_side_angstrom": 10.63, "positions_angstrom": {"Ga": [[3.925, 10.373, 4.942], [10.023, 2.211, 3.29], [7.313, 5.594, 4.535], [0.17, 3.778, 0.546], [7.015, 2.517, 3.737], [6.616, 0.204, 6.242], [1.479, 5.512, 2.874], [2.445, 2.729, 4.792], [4.639, 8.519, 7.54], [6.605, 8.667, 3.366], [2.151, 7.608, 5.5], [9.032, 4.299, 8.539], [8.212, 4.461, 1.379], [9.475, 7.37, 2.846], [8.953, 10.503, 8.872], [5.849, 4.866, 9.559], [6.645, 2.977, 6.894], [7.636, 7.033, 8.007]], "O": [[10.399, 0.409, 2.08], [1.404, 4.125, 4.137], [1.056, 8.509, 7.222], [7.364, 4.265, 3.163], [3.376, 4.21, 5.991], [7.401, 9.751, 4.738], [2.319, 9.428, 5.059], [5.045, 4.171, 7.973], [5.738, 1.914, 2.585], [7.438, 5.263, 8.568], [5.601, 9.352, 9.011], [1.008, 2.322, 10.607], [5.489, 6.488, 4.597], [5.275, 1.287, 0.107], [5.951, 7.136, 7.274], [5.894, 7.391, 2.012], [4.098, 4.462, 2.58], [2.63, 6.73, 3.859], [9.032, 7.735, 7.104], [7.878, 7.332, 3.874], [10.54, 0.775, 8.229], [9.827, 3.578, 2.109], [3.222, 6.889, 1.394], [8.228, 0.684, 10.281], [2.148, 5.04, 8.647], [1.5, 4.97, 1.068], [9.202, 3.947, 10.329], [6.611, 9.824, 1.643], [4.047, 4.037, 10.313], [3.37, 1.664, 1.777], [4.856, 9.63, 3.496], [3.516, 7.184, 6.73], [10.213, 0.231, 5.507], [10.484, 4.106, 7.344], [8.362, 2.704, 7.654], [8.806, 6.211, 1.357], [6.52, 4.123, 0.53], [4.145, 9.301, 0.639], [4.948, 6.507, 9.929], [3.287, 9.852, 8.147], [10.128, 9.147, 9.456], [8.112, 10.294, 7.243], [7.611, 7.798, 9.796], [6.914, 1.827, 5.397], [5.831, 1.394, 7.613], [9.673, 2.956, 4.96], [10.302, 8.605, 4.194], [1.592, 2.33, 6.468], [1.205, 1.603, 3.593], [3.783, 1.511, 4.795], [0.473, 7.625, 1.346], [8.853, 8.758, 1.624], [8.629, 5.484, 5.778], [1.758, 10.237, 10.461], [10.469, 5.983, 3.561], [5.099, 9.76, 6.219], [1.026, 6.25, 6.135], [3.056, 1.767, 8.806], [2.094, 7.434, 9.679], [2.134, 9.935, 2.39], [6.279, 4.358, 5.699], [10.015, 6.222, 9.192], [8.33, 1.426, 2.968]], "Sn": [[1.32, 9.992, 8.528], [2.92, 3.372, 7.749], [4.848, 5.593, 6.379], [4.426, 6.356, 2.932], [4.832, 3.127, 1.264], [1.562, 1.028, 1.279], [10.181, 2.067, 6.711], [4.821, 0.199, 1.855], [9.496, 7.58, 0.015], [0.815, 10.238, 3.946], [2.182, 8.546, 0.879], [0.926, 6.68, 8.081], [5.827, 8.202, 0.105], [4.642, 0.575, 8.985], [2.977, 5.704, 10.408], [8.469, 0.08, 1.469], [9.029, 9.124, 5.737], [10.41, 4.885, 5.301]]}}, "structure_relaxed_by_dft": {"cubic_cell_side_angstrom": 10.622, "positions_angstrom": {"Ga": [[3.927, 10.363, 4.943], [10.023, 2.219, 3.294], [7.306, 5.593, 4.547], [0.17, 3.788, 0.538], [7.013, 2.523, 3.746], [6.613, 0.204, 6.237], [1.475, 5.52, 2.868], [2.458, 2.735, 4.778], [4.641, 8.499, 7.547], [6.601, 8.659, 3.359], [2.14, 7.609, 5.5], [9.035, 4.291, 8.53], [8.202, 4.456, 1.38], [9.464, 7.368, 2.844], [8.942, 10.497, 8.871], [5.837, 4.862, 9.556], [6.637, 2.977, 6.907], [7.644, 7.011, 7.991]], "O": [[10.398, 0.381, 2.07], [1.402, 4.123, 4.124], [1.046, 8.514, 7.202], [7.367, 4.271, 3.164], [3.36, 4.207, 5.974], [7.407, 9.753, 4.724], [2.313, 9.434, 5.064], [5.022, 4.165, 7.966], [5.744, 1.906, 2.58], [7.425, 5.237, 8.555], [5.62, 9.349, 9.009], [1.01, 2.325, 10.593], [5.471, 6.493, 4.595], [5.259, 1.291, 0.106], [5.954, 7.122, 7.256], [5.897, 7.37, 2.002], [4.098, 4.458, 2.585], [2.628, 6.742, 3.853], [9.047, 7.727, 7.094], [7.872, 7.326, 3.887], [10.535, 0.774, 8.224], [9.831, 3.591, 2.113], [3.224, 6.891, 1.389], [8.216, 0.694, 10.282], [2.141, 5.042, 8.64], [1.5, 4.984, 1.056], [9.182, 3.935, 10.324], [6.602, 9.82, 1.629], [4.037, 4.039, 10.315], [3.361, 1.67, 1.777], [4.852, 9.605, 3.491], [3.495, 7.167, 6.749], [10.206, 0.24, 5.493], [10.498, 4.087, 7.339], [8.366, 2.685, 7.657], [8.801, 6.209, 1.357], [6.51, 4.115, 0.537], [4.141, 9.297, 0.633], [4.935, 6.515, 9.907], [3.287, 9.83, 8.146], [10.126, 9.139, 9.457], [8.11, 10.277, 7.237], [7.611, 7.779, 9.787], [6.928, 1.828, 5.405], [5.821, 1.389, 7.615], [9.656, 2.96, 4.96], [10.3, 8.6, 4.187], [1.59, 2.309, 6.45], [1.21, 1.604, 3.581], [3.806, 1.516, 4.776], [0.474, 7.631, 1.352], [8.834, 8.751, 1.625], [8.615, 5.462, 5.812], [1.76, 10.239, 10.453], [10.454, 5.983, 3.57], [5.102, 9.736, 6.213], [1.016, 6.243, 6.131], [3.04, 1.754, 8.787], [2.082, 7.444, 9.666], [2.148, 9.923, 2.393], [6.264, 4.349, 5.69], [10.0, 6.209, 9.176], [8.332, 1.431, 2.963]], "Sn": [[1.322, 9.986, 8.521], [2.893, 3.368, 7.738], [4.832, 5.587, 6.371], [4.42, 6.356, 2.926], [4.826, 3.119, 1.268], [1.558, 1.032, 1.279], [10.167, 2.058, 6.701], [4.809, 0.199, 1.857], [9.492, 7.571, 0.016], [0.818, 10.231, 3.936], [2.183, 8.546, 0.876], [0.923, 6.687, 8.071], [5.834, 8.203, 0.104], [4.634, 0.569, 8.981], [2.976, 5.71, 10.392], [8.461, 0.081, 1.476], [9.031, 9.121, 5.731], [10.398, 4.88, 5.299]]}}, "run_times": ["r²SCAN response to a field in our DFT code, 4 runs (99 atoms): 26 to 29 s each on one H100."]}